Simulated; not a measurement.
{"title": "On bare amorphous HfO₂, one Hf atom takes 4 hfac", "sort": "removal by an acid", "process": "A model of a step in thermal atomic layer etching. Materials and reagents are varied systematically, so this pair needn't be a known or workable etch.", "surface": "bare amorphous HfO₂. The reacting atom is one of the top Hf atoms, chosen for its low coordination. It starts with 5 O as neighbours.", "notation": "Each energy is that of its equation's right side less the left, so it's negative where energy is released. What isn't in square brackets is a gas. hfac is hexafluoroacetylacetonate.", "series": [{"series": "On oxides, a metal atom takes 4 hfac", "what_changes": "the surface", "here": "bare amorphous HfO₂"}, {"series": "On bare amorphous HfO₂, one Hf atom takes 4 of an anionic ligand", "what_changes": "the ligand", "here": "hfac"}, {"series": "On bare amorphous HfO₂, one Hf atom takes one hfac after another", "what_changes": "their number", "here": 4}, {"series": "On oxides, a metal atom takes as many hfac as its valence", "what_changes": "the surface", "here": "bare amorphous HfO₂"}], "method": {"slab": "The slab was cut from a glass that the learned potential PET-MAD-S 1.6 quenched from the melt, and that r²SCAN+rVV10 relaxed to zero stress. Its lower part is held, and carries three split water molecules. That potential placed the water, and annealed the slab, and r²SCAN+rVV10 then chose among several forms. For this record DFT relaxed all but the 49 held atoms of the slab's 93 (Hf₂₈H₆O₅₉), in a periodic cell of 11.05 by 10.82 Å at 92° (1.19 nm²) that is 30 Å high.", "dft": "Plane-wave PAW DFT in our DFT code, with a cutoff of 570 eV (around which the plane waves fade out), the Γ point alone, Gaussian smearing of 0.02 eV and a dipole correction. Each gas is one molecule in a box, at the same cutoff. Structures were converged on r²SCAN+rVV10's own forces, to 0.03 eV/Å unless a doubt says otherwise, by our optimiser, in which a learned potential only chooses the next point. Each energy is then a single point with a search for lower electronic states, magnetic ones included. The values in HSE06-D3(BJ), rev-vdW-DF2, RPBE and ωB97M-V are such single points on r²SCAN+rVV10's structures, and not those methods' own minima or saddles. RPBE has no dispersion term, so can put a state that dispersion binds, as it does a large adsorbed molecule, far too high.", "search": "Each changed surface was searched with the potential PET-MAD-S 1.6, learned from r²SCAN without spin, with D3(BJ) added, in 576 to 624 relaxations from random starts, short hot dynamics, ligands placed anew, hops of anions and hops of protons. Only forms in which every ligand is whole and bonded to the reacting atom, and no other metal atom has moved by over 1.6 Å, were counted. Those counts include a deeper search, from new starts and with more moves of anions, for the surface with 3 hfac on its Hf atom and 3 H on its O atoms, the surface with 4 hfac on its Hf atom and 4 H on its O atoms and the surface without its Hf atom and with 4 H in its place. The vacancy was also searched without the limit on moves, which gained 0.1 eV at most. Molecules' shapes and spins were searched with the learned potential OrbMol-v2. DFT relaxed the lowest one or few of each, and its own lowest is given. A lower form may exist."}, "known_errors": ["This sort missed our check against whether acetylacetone etches oxide powders continuously, a little or not at all, which tests only an order. Over 9 cases, the energy of an atom's whole removal from one flat face in r²SCAN+rVV10 put 7 of 20 like pairs (35%) in the measured order, where the mark was 75% and chance gives 50%. So these energies alone don't tell which oxides an acid etches. No other acid was tested. Split afterwards, 4 of 6 pairs of one valence were right, but only 3 of the other 14. The likely reason is that these energies lack the entropy of the gas that is used up, and so favour a metal that takes more ligands.", "A search with twice the effort and another seed led DFT to a form of one of the changed surfaces over 0.1 eV lower in 11 of 46 repeated cases (by up to 1.33 eV). Those repeats were made without any deeper search. On halides, slabs with 1.5 to 2.1 times the atoms changed 12 cases' energies by 0.076 eV on average (2.1% of their mean size), and by at most 0.22. VASP, on the same structures and where it found the same total moments, changed 26 cases' energies by 0.035 eV on average (1.3% of their mean size), and by at most 0.18. A finer k-mesh changed 24 cases' energies by 0.007 eV on average (0.2% of their mean size), and by at most 0.08.", "With two or more ligands on the atom, one search alone can miss a far lower form. ", "Molecules and crystals passed our check of the changes between like cases, against measured or tabulated enthalpies, which include the vibrations that these energies lack. r²SCAN+rVV10's mean errors, with their shares of the enthalpies' mean size, were 0.17 eV (5%) for 19 sublimations of halides, 0.10 eV (9%) for 13 gaseous dimers and adducts, 0.31 eV (33%) for 9 gas reactions that each exchange two to four F for Cl (half of it from InF₃ alone) and 0.33 eV (35%) for 4 reactions that form gaseous acetylacetonates. In the first two groups its values mostly lie above the enthalpies. On r²SCAN+rVV10's structures the four shares were 4, 8, 50 and 52% in HSE06-D3(BJ); 11, 10, 39 and 46% in rev-vdW-DF2; 43, 42, 41 and 53% in RPBE; 4, 5, 35 and 24% in ωB97M-V.", "Energies are electronic ones, extrapolated to no smearing, with no zero-point, thermal or entropy terms and no spin–orbit coupling. They hold for this slab and coverage, and the slab's size wasn't varied for this case.", "These are differences between minima. No barrier was calculated, nor any decomposition of the ligands, and each gas is the one written molecule, though some would condense or form larger ones."], "doubts": ["This is one patch of 1.2 nm² of one glass, whose sites differ from each other and from other patches'.", "Some of these results are doubtful; see the notes after them."], "values": [{"quantity": "energy to take up the last ligand from its acid", "definition": "[the surface with 3 hfac on its Hf atom and 3 H on its O atoms] + Hhfac → [the surface with 4 hfac on its Hf atom and 4 H on its O atoms]", "eV": {"r²SCAN+rVV10": -0.98, "HSE06-D3(BJ)": -0.69, "rev-vdW-DF2": -0.66, "RPBE": 0.65, "ωB97M-V": -1.08}, "agreement": "The 4 methods with dispersion agree on the sign, and span 0.42 eV, or 43% of r²SCAN+rVV10's value. RPBE, without dispersion, has the opposite sign to r²SCAN+rVV10."}, {"quantity": "energy for the atom to leave with its ligands", "definition": "[the surface with 4 hfac on its Hf atom and 4 H on its O atoms] → [the surface without its Hf atom and with 4 H in its place] + Hf(hfac)₄", "eV": {"r²SCAN+rVV10": 2.79, "HSE06-D3(BJ)": 2.37, "rev-vdW-DF2": 1.84, "RPBE": -2.2, "ωB97M-V": 2.99}, "agreement": "The 4 methods with dispersion agree on the sign, and span 1.15 eV, or 41% of r²SCAN+rVV10's value. RPBE, without dispersion, has the opposite sign to r²SCAN+rVV10."}, {"quantity": "energy of the whole removal from this site", "definition": "[the starting surface] + 4 Hhfac → [the surface without its Hf atom and with 4 H in its place] + Hf(hfac)₄", "eV": {"r²SCAN+rVV10": -4.68, "HSE06-D3(BJ)": -4.13, "rev-vdW-DF2": -4.04, "RPBE": -2.53, "ωB97M-V": -4.69}, "agreement": "The 4 methods with dispersion agree on the sign, and span 0.65 eV, or 14% of r²SCAN+rVV10's value. RPBE, without dispersion, has the same sign as r²SCAN+rVV10."}], "notes": ["With 3 hfac, the Hf atom has moved 3.0 Å from its site, and is already partly removed.", "In the search for the surface with 4 hfac on its Hf atom and 4 H on its O atoms, the learned potential met a form 0.93 eV below its own lowest, in which a ligand was no longer bonded to the reacting atom, and which DFT didn't calculate. That form was passed over, so the state may be metastable.", "With 4 hfac, the Hf atom has moved 5.3 Å from its site, and is already partly removed."], "states": {"about": "All of these are r²SCAN+rVV10's, unless a key names another method. An atom's number is its place in the cell, and a bonded neighbour is any atom within about 1.3 times the sum of the covalent radii. A slab's gap and edges are those of the whole thin slab at its k-points, surface states and underside included, so they aren't the material's own. Where a molecule has no bound empty level, its LUMO is a state of its box. The dipole is the whole cell's, and is positive where its positive end is on top. Numbers differ from state to state. Positions are those of the reacting atom, its ligands and their bonded neighbours, or of the atoms around a vacancy, with the vacuum along +z.", "each": [{"state": "the starting surface", "formula": "Hf₂₈H₆O₅₉", "bonded_neighbours_Å": {"Hf84": "O68 2.01, O83 2.01, O54 2.02, O81 2.06, O78 2.22"}, "bonds_that_tie_it_to_the_surface_Å": {"Hf84": [2.01, 2.01, 2.02, 2.06, 2.22]}, "bader_charges_e": {"Hf84": 2.67}, "gap_eV": {"r²SCAN+rVV10": 4.29, "HSE06-D3(BJ)": 5.35}, "band_edges_from_the_vacuum_eV": {"r²SCAN+rVV10": {"highest_filled": -7.09, "lowest_empty": -2.8}, "HSE06-D3(BJ)": {"highest_filled": -7.79, "lowest_empty": -2.43}}, "dipole_e_Å": -0.37, "positions_Å": "O54 0.50 6.81 13.90; O68 3.05 8.14 14.26; O78 0.85 4.96 15.83; O81 3.36 5.31 15.56; O83 0.99 8.44 15.93; Hf84 1.97 6.80 15.29"}, {"state": "the surface with 3 hfac on its Hf atom and 3 H on its O atoms", "formula": "Hf₂₈C₁₅H₁₂O₆₅F₁₈", "other_starts_relaxed_by_dft_lie_higher_by_eV": [0.35, 0.38, 0.39, 0.61], "bonded_neighbours_Å": {"Hf84": "8 O at 2.04 to 2.36", "H94": "O68 0.96", "H95": "O82 0.96", "H96": "O83 0.96"}, "bonds_that_tie_it_to_the_surface_Å": {"Hf84": [2.04, 2.06]}, "ligands'_bonds_to_metal_atoms_Å": ["hfac: O97–Hf84 2.29, O109–Hf84 2.17", "hfac: O111–Hf84 2.21, O123–Hf84 2.23", "hfac: O125–Hf79 2.30, O125–Hf84 2.36, O137–Hf84 2.17"], "rise_from_its_starting_place_Å": 2.47, "bader_charges_e": {"Hf84": 2.78, "O97": -1.21, "O109": -1.23, "O111": -1.22, "O123": -1.22, "O125": -1.28, "O137": -1.22, "sum over the ligands": -2.35}, "gap_eV": {"r²SCAN+rVV10": 2.45, "HSE06-D3(BJ)": 3.49}, "dipole_e_Å": -0.1}, {"state": "the surface with 4 hfac on its Hf atom and 4 H on its O atoms", "formula": "Hf₂₈C₂₀H₁₄O₆₇F₂₄", "other_starts_relaxed_by_dft_lie_higher_by_eV": [0.0, 0.23, 0.54], "bonded_neighbours_Å": {"Hf84": "8 O at 2.07 to 2.30", "H108": "O82 0.97", "H109": "O83 0.96", "H124": "O68 0.96", "H153": "O72 0.97"}, "bonds_that_tie_it_to_the_surface_Å": {"Hf84": [2.07, 2.3]}, "ligands'_bonds_to_metal_atoms_Å": ["hfac: O94–Hf84 2.17, O106–Hf84 2.19", "hfac: O110–Hf55 2.35, O110–Hf84 2.17", "hfac: O137–Hf84 2.11", "hfac: O139–Hf84 2.23, O151–Hf74 2.41, O151–Hf84 2.23"], "rise_from_its_starting_place_Å": 3.29, "bader_charges_e": {"Hf84": 2.78, "O94": -1.23, "O106": -1.21, "O110": -1.29, "O122": -1.15, "O125": -1.2, "O137": -1.26, "O139": -1.21, "O151": -1.26, "sum over the ligands": -3.05}, "gap_eV": {"r²SCAN+rVV10": 1.84, "HSE06-D3(BJ)": 2.88}, "band_edges_from_the_vacuum_eV": {"r²SCAN+rVV10": {"highest_filled": -6.13, "lowest_empty": -4.29}, "HSE06-D3(BJ)": {"highest_filled": -6.81, "lowest_empty": -3.93}}, "dipole_e_Å": 0.19, "positions_Å": "Hf55 5.21 4.10 15.92; O68 3.16 8.23 14.26; O72 5.53 2.79 17.70; Hf74 5.04 0.99 16.41; O81 3.53 2.56 16.55; O82 3.53 -0.48 16.62; O83 1.23 -1.92 15.88; Hf84 3.41 2.92 18.58; O94 4.76 3.08 20.27; C95 4.61 3.51 21.45; C96 5.77 3.15 22.38; F97 5.98 1.82 22.37; F98 6.90 3.74 21.96; F99 5.55 3.52 23.65; C100 3.54 4.25 21.95; C101 2.52 4.66 21.08; C102 1.36 5.50 21.63; F103 0.24 4.76 21.61; F104 1.16 6.58 20.87; F105 1.57 5.91 22.89; O106 2.44 4.41 19.86; H107 3.52 4.54 22.98; H108 2.93 -0.53 17.38; H109 1.44 -2.32 16.73; O110 4.03 4.86 17.81; C111 4.18 5.96 18.49; C112 3.12 7.00 18.16; F113 3.46 7.56 16.97; F114 3.05 8.00 19.06; F115 1.90 6.49 18.02; C116 5.18 6.32 19.33; C117 6.46 5.66 19.53; C118 7.42 6.49 20.43; F119 7.72 7.65 19.82; F120 8.55 5.84 20.68; F121 6.83 6.79 21.61; O122 6.87 4.63 19.07; H123 5.07 7.27 19.82; H124 2.99 7.49 14.84; O125 1.51 -0.27 18.42; C126 0.31 -0.05 18.49; C127 -0.61 -1.26 18.82; F128 -1.79 -1.22 18.17; F129 -0.87 -1.26 20.14; F130 -0.02 -2.42 18.52; C131 -0.37 1.20 18.46; C132 0.21 2.42 18.25; C133 -0.75 3.63 18.39; F134 -1.52 3.74 17.27; F135 -1.59 3.43 19.42; F136 -0.12 4.77 18.57; O137 1.42 2.68 17.93; H138 -1.43 1.19 18.67; O139 2.31 1.87 20.21; C140 2.56 0.89 20.93; C141 1.56 0.65 22.08; F142 2.00 1.29 23.18; F143 0.35 1.11 21.78; F144 1.46 -0.65 22.38; C145 3.68 0.05 20.84; C146 4.50 0.13 19.74; C147 5.77 -0.72 19.71; F148 5.88 -1.48 20.81; F149 6.83 0.09 19.66; F150 5.80 -1.52 18.64; O151 4.32 0.89 18.71; H152 3.87 -0.68 21.60; H153 6.26 3.05 18.29"}, {"state": "Hhfac", "formula": "C₅H₂O₂F₆", "bonded_neighbours_Å": {"H1": "O14 1.01"}, "bader_charges_e": {"H1": 0.65, "O14": -1.16}}, {"state": "the surface without its Hf atom and with 4 H in its place", "formula": "Hf₂₇H₁₀O₅₉", "other_starts_relaxed_by_dft_lie_higher_by_eV": [0.0, 0.24, 0.24], "bonded_neighbours_Å": {"H93": "O68 0.96", "H94": "O81 0.96", "H95": "O82 0.96", "H96": "O83 0.96", "O68": "H93 0.96, Hf48 2.15, Hf64 2.19", "O54": "Hf62 2.09, Hf69 2.10, Hf33 2.12", "O81": "H94 0.96, Hf55 2.08, Hf79 2.29", "O83": "H96 0.96, Hf64 2.19, Hf69 2.22", "O78": "Hf62 1.96, Hf79 1.99"}, "gap_eV": {"r²SCAN+rVV10": 4.46, "HSE06-D3(BJ)": 5.53}, "dipole_e_Å": 0.08, "positions_Å": "O54 0.31 6.95 13.90; O68 3.13 8.26 14.29; O78 0.67 4.58 16.00; O81 3.22 4.90 15.92; O82 3.17 10.63 16.75; O83 0.94 8.94 15.94; H93 2.88 7.48 14.80; H94 2.76 5.45 16.56; H95 2.58 10.69 17.51; H96 1.19 8.45 16.72"}, {"state": "Hf(hfac)₄", "formula": "HfC₂₀H₄O₈F₂₄", "bonded_neighbours_Å": {"Hf1": "8 O at 2.14 to 2.18"}, "bader_charges_e": {"Hf1": 2.82, "O2": -1.21, "O14": -1.21, "O16": -1.21, "O28": -1.21, "O30": -1.21, "O42": -1.21, "O44": -1.21, "O56": -1.21}, "homo_lumo_gap_eV": {"r²SCAN+rVV10": 3.03, "HSE06-D3(BJ)": 3.87}, "positions_Å": "Hf1 10.50 10.59 11.05; O2 10.98 11.25 9.06; C3 10.58 12.19 8.31; C4 11.46 12.40 7.08; F5 11.48 11.29 6.33; F6 12.71 12.67 7.45; F7 11.02 13.41 6.31; C8 9.46 12.98 8.52; C9 8.63 12.72 9.60; C10 7.36 13.55 9.81; F11 6.29 12.75 9.90; F12 7.15 14.42 8.83; F13 7.46 14.23 10.96; O14 8.81 11.84 10.49; H15 9.20 13.76 7.81; O16 12.65 10.56 11.10; C17 13.51 9.81 10.58; C18 14.95 10.22 10.93; F19 15.86 9.42 10.38; F20 15.12 10.20 12.26; F21 15.18 11.47 10.50; C22 13.30 8.70 9.77; C23 12.00 8.29 9.46; C24 11.79 7.05 8.59; F25 11.10 6.13 9.29; F26 12.94 6.49 8.19; F27 11.08 7.37 7.51; O28 10.93 8.83 9.84; H29 14.14 8.14 9.39; O30 8.74 9.37 11.09; C31 8.42 8.32 11.71; C32 7.01 7.81 11.37; F33 6.70 6.69 12.02; F34 6.93 7.57 10.05; F35 6.11 8.75 11.68; C36 9.19 7.62 12.63; C37 10.48 8.05 12.95; C38 11.32 7.25 13.96; F39 12.44 6.82 13.36; F40 10.67 6.18 14.44; F41 11.67 8.03 14.98; O42 11.08 9.05 12.49; H43 8.80 6.73 13.10; O44 11.18 12.63 11.40; C45 10.82 13.55 12.17; C46 11.42 14.92 11.81; F47 10.98 15.29 10.60; F48 11.08 15.87 12.69; F49 12.75 14.84 11.76; C50 9.95 13.44 13.25; C51 9.45 12.19 13.58; C52 8.55 12.02 14.82; F53 8.34 13.18 15.45; F54 9.13 11.18 15.68; F55 7.37 11.52 14.46; O56 9.66 11.11 12.97; H57 9.70 14.30 13.84"}]}, "notes_on_the_results": {"doubts": ["In the surface with 3 hfac on its Hf atom and 3 H on its O atoms the ligands come within 2.6 Å of their periodic images, so its energy is that of a crowded layer.", "In the surface with 4 hfac on its Hf atom and 4 H on its O atoms the ligands come within 2.3 Å of their periodic images, so its energy is that of a crowded layer."]}, "run_times": ["r²SCAN+rVV10 relaxation in our DFT code, with the learned potential PET-MAD choosing the steps, 18 runs (93 to 153 atoms): 36 to 271 s each on 16 vCPUs (AMD EPYC, Intel Xeon).", "r²SCAN+rVV10 single point in our DFT code, with a search for lower electronic states, 18 runs (93 to 153 atoms): 81 to 544 s each on 16 vCPUs (AMD EPYC, Intel Xeon).", "search for low forms with the learned potential PET-MAD and D3(BJ), 11 runs (96 to 153 atoms): 1,387 to 5,904 s each on 16 vCPUs (AMD EPYC, Intel Xeon).", "search for low forms with the learned potential PET-MAD and D3(BJ) (93 atoms): 1,671 s on 32 vCPUs (AMD EPYC).", "rev-vdW-DF2 single point in our DFT code, with a search for lower electronic states, 5 runs (93 to 153 atoms): 45 to 100 s each on 16 vCPUs (AMD EPYC).", "RPBE single point in our DFT code, with a search for lower electronic states, 5 runs (93 to 153 atoms): 38 to 83 s each on 16 vCPUs (AMD EPYC, Intel Xeon).", "HSE06-D3(BJ) single point in our DFT code, with a search for lower electronic states, 2 runs (93 to 153 atoms): 17 to 21 s each on one H200.", "ωB97M-V single point in our DFT code, with a search for lower electronic states, 2 runs (93 to 153 atoms): 49 to 53 s each on one H200.", "HSE06-D3(BJ) single point in our DFT code, with a search for lower electronic states (138 atoms): 540 s on 16 vCPUs (AMD EPYC).", "ωB97M-V single point in our DFT code, with a search for lower electronic states (138 atoms): 2,435 s on 16 vCPUs (Intel Xeon).", "search for a molecule's low forms with the learned potential OrbMol-v2, 2 runs (15 to 57 atoms): 82 to 1,198 s each on 8 vCPUs (AMD EPYC).", "r²SCAN+rVV10 relaxation of a molecule in our DFT code, with the learned potential OrbMol-v2 choosing the steps, 2 runs (15 to 57 atoms): 27 to 90 s each on 16 vCPUs (AMD EPYC).", "r²SCAN+rVV10 single point of a molecule in our DFT code, with a search for lower electronic states, 2 runs (15 to 57 atoms): 29 to 119 s each on 16 vCPUs (AMD EPYC).", "rev-vdW-DF2 single point of a molecule in our DFT code, with a search for lower electronic states, 2 runs (15 to 57 atoms): 20 to 66 s each on 16 vCPUs (AMD EPYC).", "RPBE single point of a molecule in our DFT code, with a search for lower electronic states, 2 runs (15 to 57 atoms): 13 to 42 s each on 16 vCPUs (AMD EPYC).", "HSE06-D3(BJ) single point of a molecule in our DFT code, with a search for lower electronic states, 2 runs (15 to 57 atoms): 19 to 21 s each on one H200.", "ωB97M-V single point of a molecule in our DFT code, with a search for lower electronic states (15 atoms): 22 s on one H200.", "HSE06-D3(BJ) single point in our DFT code, with a search for lower electronic states, 2 runs (96 atoms): 21 to 23 s each on one H100.", "ωB97M-V single point in our DFT code, with a search for lower electronic states, 2 runs (96 atoms): 46 to 48 s each on one H100.", "ωB97M-V single point of a molecule in our DFT code, with a search for lower electronic states (57 atoms): 55 s on one H100."]}